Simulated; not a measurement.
{"reaction": "SnMe3(iPr) → SnHMe3 + propene", "what": "β-Hydride elimination from iPr in isopropyltrimethyltin, in the gas", "ligands": {"Me": "methyl", "iPr": "isopropyl"}, "about": "Each species is calculated as one uncharged molecule in vacuum, in its lowest form found, whatever its form in a real solid, liquid or vapour. Molecules are chosen to fill series, and some have never been made.", "series": ["β-Hydride elimination from iPr in MMe3(iPr), in the gas", "β-Hydride elimination from X in SnMe3X, in the gas", "β-Hydride elimination from iPr in Sn(iPr)Z3, in the gas"], "method": {"program": "The DFT code, in Gaussian basis sets, with all electrons and scalar relativity (X2C).", "structures": "Shapes, conformers and spins were searched with the learned potential OrbMol-v2. The lowest few of each spin were then relaxed in PBE0-D3(BJ), which also gave the harmonic vibrations. That used x2c-TZVPPall on C and H, and the energies' basis on other atoms.", "energies": "Single points on those structures, each with a search for lower electronic states, in x2c-TZVPPall (quadruple zeta from K on) with added diffuse functions, and with no counterpoise correction. Open shells are unrestricted, and so is a singlet where that lowers it. Each species has the spin that is lowest in ωB97M-V, which is the main method. ωB97M(2) is a double hybrid.", "CCSD(T)": "On restricted Hartree–Fock orbitals, in x2c-TZVPPall, plus MP2's change on going to x2c-QZVPPall with added diffuse functions. Hf to Hg instead have cc-pwCVTZ-PP and cc-pwCVQZ-PP, with core potentials. The valence is correlated, with any shells just under it, and the rest is frozen. It isn't extrapolated to a complete basis.", "thermal_terms": "An ideal gas at 1 bar, of rigid rotors with PBE0-D3(BJ)'s unscaled harmonic vibrations. The entropy of modes under about 100 cm⁻¹ is damped by Grimme's formula. Only one conformer counts, so entropies and free energies of floppy molecules are rough. All the methods share these terms, and the spin–orbit shift.", "charges_and_bond_orders": "Intrinsic charges and spin populations come from the DFT code's own form of intrinsic atomic orbitals, and bond orders are Wiberg–Mayer indices in similar orbitals.", "spin_orbit_coupling": "Its shift is that of self-consistent two-component PBE0, in a triple-zeta basis with spin–orbit core potentials on heavy atoms. A light degenerate radical has its first-order lowering instead, and a free F, Cl or Br atom has its hydride's shift plus that lowering (an atom's from the DFT code's built-in PBE atom)."}, "check_against_measurements": "This kind of step is unchecked, as the check had no such case. On 16 measured enthalpies of reductive elimination (of H2, CH4, SiH4 or a halogen, mostly from groups 13 and 14), ωB97M-V is off by a mean of 11 kJ/mol (3.7%), and passes the marks that were set beforehand.", "check_of_the_search": "Of 139 random reactions that were searched again, with 2.5 times the effort and other random starts, 0 of 263 species and 2 of 32 saddles came out over 4 kJ/mol lower. The largest fall in a barrier was 41 kJ/mol (13%). The reaction enthalpies moved by a mean of 0.1 kJ/mol (0.04%). That leaves out 1 whose repeat hadn't ended.", "products_less_reactants": {"enthalpy_at_298_K_kJ_per_mol": {"ωB97M-V": 92.2, "PBE0-D3(BJ)": 102.3, "r²SCAN-D4": 93.2, "ωB97M(2)": 95.1, "CCSD(T)": 94.1}, "agreement": "The 5 values agree on its sign. They span 10 kJ/mol, or 11% of ωB97M-V's.", "its_parts_kJ_per_mol": {"ωB97M-V electronic energy": 108.4, "spin–orbit shift": 0.0, "PBE0-D3(BJ) zero-point energy": -16.6, "heating to 298 K": 0.3}, "PBE0-D3(BJ)_entropy_at_298_K_J_per_mol_K": 160, "ωB97M-V_Gibbs_energy_at_1_bar_kJ_per_mol": {"298 K": 45, "500 K": 10, "700 K": -24}, "D3(BJ)_dispersion's_part_of_PBE0's_value_kJ_per_mol": 15.6}, "barrier": {"path": "One step, in the reactant's spin, in which a hydrogen moves from the ligand's β carbon to the centre, through a four-membered ring. No other mechanism was searched, and one may be faster.", "search": "It's the lowest found in 16 tries with the learned potential OrbMol-v2, refined in PBE0-D3(BJ). It was followed downhill to both sides in PBE0-D3(BJ) too.", "check_against_measurements": "This reaction counts as unchecked, as the check had too few cases like it. A check on 9 measured activation energies (of β-hydride elimination from alkyls of B, Al and Ga, and of the decay of SiH4, Si2H6 and GeH4) missed its marks, as only 5 gave a saddle in PBE0. With ωB97M-V added for such saddles, 9 of the same cases give one, and ωB97M-V is off by a mean of 10 kJ/mol (6.3%), and most on Si2H6, whose saddle lies under its products. Its changes between like molecules are 83% off, and too few are clear for a verdict.", "from_the_separate_reactants_to_the_saddle_without_tunnelling": {"enthalpy_at_298_K_kJ_per_mol": {"ωB97M-V": 330.0, "PBE0-D3(BJ)": 320.2, "r²SCAN-D4": 305.2, "ωB97M(2)": 335.6, "CCSD(T)": 332.2}, "agreement": "The 5 values agree on its sign. They span 30 kJ/mol, or 9% of ωB97M-V's.", "its_parts_kJ_per_mol": {"ωB97M-V electronic energy": 349.4, "spin–orbit shift": 0.2, "PBE0-D3(BJ) zero-point energy": -19.2, "heating to 298 K": -0.4}, "PBE0-D3(BJ)_entropy_at_298_K_J_per_mol_K": 1, "ωB97M-V_Gibbs_energy_at_1_bar_kJ_per_mol": {"298 K": 330, "500 K": 329, "700 K": 328}, "D3(BJ)_dispersion's_part_of_PBE0's_value_kJ_per_mol": -1.9}, "saddle_in_PBE0-D3(BJ)": {"imaginary_wavenumber_cm⁻¹": 881, "breaking": [{"bond": "C–H", "length_Å": 1.771, "order": 0.25}, {"bond": "Sn–C", "length_Å": 2.49, "order": 0.29}], "forming": [{"bond": "Sn–H", "length_Å": 1.965, "order": 0.36}], "moving_hydrogen's_intrinsic_charge_e": -0.26, "centre's_intrinsic_charge_e": 1.24, "atoms_Å": "Sn 0.000 0.000 0.000; C 1.905 0.533 -0.858; H 2.295 1.435 -0.384; H 2.602 -0.288 -0.688; H 1.799 0.682 -1.931; C -1.975 0.561 -0.642; H -2.001 0.675 -1.724; H -2.273 1.489 -0.152; H -2.666 -0.231 -0.355; C 0.156 1.004 1.956; H 0.257 2.076 1.767; H 1.041 0.661 2.494; H -0.726 0.844 2.576; C 0.042 -2.596 -0.049; C -0.074 -2.146 1.260; C -1.366 -2.201 2.021; H -0.802 -3.059 -0.545; H 1.009 -2.865 -0.454; H -0.070 -1.414 -1.363; H 0.840 -2.014 1.829; H -1.395 -3.064 2.695; H -2.217 -2.295 1.342; H -1.533 -1.314 2.636"}}, "rates": {"method": "Transition-state theory for this one path, with no tunnelling or recrossing. It's capped where the step or its reverse would outrun the collisions of hard spheres 5 Å across. It's the forward rate alone, in the high-pressure limit, so a small molecule at a reactor's pressure can be far slower, and a surface far faster. The rates aren't checked against measurements, and an error of 10 kJ/mol changes one 8-fold at 300 °C. The methods share their entropies, whose error can be tenfold too, and isn't in the spread.", "200 °C": {"log10_of_the_rate_per_s": {"ωB97M-V": -23.3, "PBE0-D3(BJ)": -22.3, "r²SCAN-D4": -20.6, "ωB97M(2)": -24.0, "CCSD(T)": -23.6}, "spread_across_methods_in_powers_of_ten": 3.4, "in_ωB97M-V": {"set_by": "the saddle", "ΔH_kJ_per_mol": 330, "log10_of_the_prefactor_of_exp(−ΔH/RT)_per_s": 13.1}}, "300 °C": {"log10_of_the_rate_per_s": {"ωB97M-V": -16.9, "PBE0-D3(BJ)": -16.0, "r²SCAN-D4": -14.6, "ωB97M(2)": -17.4, "CCSD(T)": -17.1}, "spread_across_methods_in_powers_of_ten": 2.8, "in_ωB97M-V": {"set_by": "the saddle", "ΔH_kJ_per_mol": 331, "log10_of_the_prefactor_of_exp(−ΔH/RT)_per_s": 13.3}}, "400 °C": {"log10_of_the_rate_per_s": {"ωB97M-V": -12.3, "PBE0-D3(BJ)": -11.6, "r²SCAN-D4": -10.4, "ωB97M(2)": -12.8, "CCSD(T)": -12.5}, "spread_across_methods_in_powers_of_ten": 2.4, "in_ωB97M-V": {"set_by": "the saddle", "ΔH_kJ_per_mol": 331, "log10_of_the_prefactor_of_exp(−ΔH/RT)_per_s": 13.4}}}, "species": [{"species": "SnMe3(iPr)", "name": "isopropyltrimethyltin", "formula": "C6H16Sn", "spin": "singlet", "starts_relaxed": {"by the learned potential": 24, "by DFT, until clearly higher": 2}, "in_PBE0-D3(BJ)": {"bonds_to_the_centre": [{"ligand": "Me", "count": 3, "distances_Å": {"Sn–C": 2.15}, "bond_order": 0.88, "relaxed_force_constant_N_per_m": 210, "ligand's_intrinsic_charge_e": -0.29}, {"ligand": "iPr", "count": 1, "distances_Å": {"Sn–C": 2.17}, "bond_order": 0.83, "relaxed_force_constant_N_per_m": 197, "ligand's_intrinsic_charge_e": -0.27}], "angles_degrees": {"C–Sn–C": [109, 110]}, "centre's_charge_e": {"intrinsic": 1.15, "Bader": 1.58}, "dipole_moment_D": 0.17, "highest_filled_level_eV": -6.88, "orbital_gap_eV": 6.54, "zero_point_energy_kJ_per_mol": 526.6, "entropy_at_298_K_J_per_mol_K": 474, "strongest_harmonic_infrared_bands_[cm⁻¹,km/mol]": [[530, 62], [775, 166], [3015, 110], [3078, 67], [3105, 55]], "atoms_Å": "Sn 0.000 0.000 0.000; C 1.629 0.387 -1.349; H 1.619 1.431 -1.663; H 2.582 0.178 -0.864; H 1.544 -0.242 -2.236; C -1.864 0.386 -1.001; H -1.906 1.424 -1.333; H -2.703 0.203 -0.328; H -1.970 -0.261 -1.872; C 0.163 1.277 1.723; H 0.153 2.324 1.420; H 1.093 1.078 2.257; H -0.672 1.104 2.402; C -0.030 -3.006 -0.582; C 0.034 -2.078 0.622; C -1.086 -2.367 1.610; H -0.962 -2.872 -1.140; H 0.009 -4.057 -0.274; H 0.795 -2.838 -1.278; H 0.996 -2.220 1.126; H -1.059 -3.411 1.944; H -2.069 -2.203 1.158; H -1.024 -1.737 2.500"}}, {"species": "SnHMe3", "name": "hydridotrimethyltin", "formula": "C3H10Sn", "spin": "singlet", "starts_relaxed": {"by the learned potential": 16, "by DFT, until clearly higher": 1}, "in_PBE0-D3(BJ)": {"bonds_to_the_centre": [{"ligand": "H", "count": 1, "distances_Å": {"Sn–H": 1.722}, "bond_order": 0.92, "relaxed_force_constant_N_per_m": 208, "ligand's_intrinsic_charge_e": -0.17}, {"ligand": "Me", "count": 3, "distances_Å": {"Sn–C": 2.146}, "bond_order": 0.89, "relaxed_force_constant_N_per_m": 214, "ligand's_intrinsic_charge_e": -0.29}], "angles_degrees": {"C–Sn–C": [110], "C–Sn–H": [109]}, "centre's_charge_e": {"intrinsic": 1.03, "Bader": 1.55}, "dipole_moment_D": 0.58, "highest_filled_level_eV": -7.83, "orbital_gap_eV": 7.56, "zero_point_energy_kJ_per_mol": 300.8, "entropy_at_298_K_J_per_mol_K": 370, "strongest_harmonic_infrared_bands_[cm⁻¹,km/mol]": [[513, 147], [765, 155], [787, 101], [1889, 217], [3155, 43]], "atoms_Å": "Sn 0.000 0.000 0.000; H -1.042 -1.278 0.495; C 1.783 -0.826 -0.864; H 2.446 -0.023 -1.187; H 1.535 -1.443 -1.728; H 2.308 -1.441 -0.134; C -1.004 1.217 -1.455; H -1.919 1.633 -1.033; H -0.357 2.038 -1.764; H -1.262 0.625 -2.333; C 0.515 1.197 1.705; H -0.380 1.625 2.156; H 1.028 0.592 2.452; H 1.176 2.009 1.400"}}, {"species": "propene", "name": "propene", "formula": "C3H6", "smiles": "C=CC", "spin": "singlet"}], "run_times": ["search over shapes, conformers and spins, with the learned potential OrbMol-v2, 3 runs (9 to 23 atoms): 18 to 152 s each on 4 vCPUs (AMD EPYC).", "PBE0-D3(BJ) relaxations and vibrations, in the DFT code (23 atoms): 420 s on 8 vCPUs (AMD EPYC).", "single points in four functionals, with PBE0's charges and bond orders, in the DFT code, 2 runs (23 atoms): 170 to 180 s each on 8 vCPUs (AMD EPYC).", "PBE0-D3(BJ) relaxations and vibrations, in the DFT code, 2 runs (9 to 14 atoms): 12 to 156 s each on 4 vCPUs (AMD EPYC).", "single points in four functionals, with PBE0's charges and bond orders, in the DFT code, 2 runs (9 to 14 atoms): 27 to 93 s each on 4 vCPUs (AMD EPYC).", "PBE0 single points without and with spin–orbit coupling, in the DFT code, 2 runs (23 atoms): 15 to 16 s each on 8 vCPUs (AMD EPYC).", "CCSD(T) in a triple-zeta basis, and MP2 in a quadruple-zeta one, in the DFT code, 2 runs (23 atoms): 334 to 418 s each on 32 vCPUs (AMD EPYC).", "PBE0 single points without and with spin–orbit coupling, in the DFT code, 2 runs (9 to 14 atoms): 4 to 12 s each on 4 vCPUs (AMD EPYC).", "CCSD(T) in a triple-zeta basis, and MP2 in a quadruple-zeta one, in the DFT code (14 atoms): 51 s on 16 vCPUs (AMD EPYC).", "CCSD(T) in a triple-zeta basis, and MP2 in a quadruple-zeta one, in the DFT code (9 atoms): 7 s on 8 vCPUs (AMD EPYC).", "search for the saddle point, with the learned potential OrbMol-v2 (23 atoms): 448 s on 4 vCPUs (AMD EPYC).", "PBE0-D3(BJ) saddle search and vibrations, in the DFT code (23 atoms): 591 s on 8 vCPUs (AMD EPYC)."]}